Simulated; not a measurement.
{"formula": "Rb3LaAc2S6", "space_group": "C2/m", "property": "relaxed structure and formation energy", "method": {"name": "r²SCAN+rVV10", "program": "dft", "known_error": "On compounds with a large volume per atom in our tests, it missed measured formation enthalpies by 0.06 eV per atom and volumes by 1.7% on average."}, "notes": ["A learned potential took the relaxation's first steps, and DFT finished it. No distortion of lower symmetry was looked for, except any that an order of spins or orbitals brings, so the crystal may be unstable against one.", "The values with spin–orbit coupling rest on a further run, with no atom moved. All the others leave it out.", "The hull is built from a list of measured and predicted phases of these elements, in the same method. Most of those were relaxed by a learned potential and then loosely by DFT, which in a few left the potential's cell as it was.", "A label such as Rb1 counts that element's sites, in the structure's order.", "The formation energy is relative to bcc Rb, double hcp La, fcc Ac and orthorhombic S₈.", "Our list of phases has no other structure of this formula, so none was compared.", "Actinium has no stable isotope, so this crystal is radioactive.", "The gap in r²SCAN+rVV10 is typically 20 to 30% too narrow, by our tests."], "structure": {"cell": {"a": 19.814, "b": 4.389, "c": 9.153, "beta": 106.6}, "sites": [["Rb", "2a", 0, 0, 0], ["Rb", "4i", 0.3334, 0, 0.6662], ["La", "2c", 0, 0, 0.5], ["Ac", "4i", 0.3346, 0, 0.169], ["S", "4i", 0.1539, 0, 0.6028], ["S", "4i", 0.1759, 0, 0.0602], ["S", "4i", 0.4918, 0, 0.2822]], "relaxed_in": "r²SCAN+rVV10", "before_relaxation": {"source": "a calculated one from the Alexandria database", "space_group": "C2/m", "cell": {"a": 20.026, "b": 4.419, "c": 9.255, "beta": 106.96}, "sites": [["Rb", "2a", 0, 0, 0], ["Rb", "4i", 0.3337, 0, 0.6663], ["La", "2c", 0, 0, 0.5], ["Ac", "4i", 0.3344, 0, 0.1691], ["S", "4i", 0.153, 0, 0.6048], ["S", "4i", 0.1766, 0, 0.0579], ["S", "4i", 0.4909, 0, 0.2844]]}}, "values": {"formation_energy_eV_per_atom": -2.184, "energy_above_hull_meV_per_atom": 3, "cohesive_energy_eV_per_atom": 4.92, "band_gap_eV": 3.07, "gap_is_direct": false, "least_direct_gap_eV": 3.15, "density_g_per_cm3": 4.54, "volume_Å3_per_atom": 31.78, "magnetic_order": "none", "formation_energy_with_spin_orbit_eV_per_atom": -2.182, "band_gap_with_spin_orbit_eV": 3.01, "least_direct_gap_with_spin_orbit_eV": 3.08, "dimensions_of_bonding": 3, "is_polar": false, "nearest_neighbours_Å": {"La–S": 2.92, "Ac–S": 2.99, "Rb–S": 3.36}, "neighbours": {"Rb1": "6 S (2 at 3.37 and 4 at 3.43 Å) [RbS₆ octahedron, angles 80 to 100°]", "Rb2": "6 S (3 at 3.36, 2 at 3.37 and 1 at 3.44 Å) [RbS₆ octahedron, angles 79 to 100°]", "La": "6 S (2 at 2.92 and 4 at 2.94 Å) [LaS₆ octahedron, angles 83 to 97°]", "Ac": "6 S (3 at 2.99, 2 at 3.00 and 1 at 3.01 Å) [AcS₆ octahedron, angles 84 to 96°]", "S1": "1 La at 2.92 Å, 2 Ac at 2.99 Å and 3 Rb (2 at 3.36 and 1 at 3.44 Å)", "S2": "3 Ac (2 at 3.00 and 1 at 3.01 Å) and 3 Rb at 3.37 Å", "S3": "2 La at 2.94 Å, 1 Ac at 2.99 Å and 3 Rb (1 at 3.36 and 2 at 3.43 Å)"}, "lowest_mixture_of_other_formulas": [{"formula": "RbAcS2", "space_group": "R-3m", "share_of_atoms": 0.667, "formation_energy_eV_per_atom": -2.184, "structure_is_by_analogy": true}, {"formula": "RbLaS2", "space_group": "R-3m", "share_of_atoms": 0.333, "formation_energy_eV_per_atom": -2.191, "structure_is_from": "the Materials Project"}], "energy_above_that_mixture_meV_per_atom": 3}, "notes_on_the_results": {"notes": ["Through its 6 S, La shares edges with 2 La and 4 Ac. Through its 6 S, Ac shares edges with 2 La and 4 Ac. That count leaves out Rb.", "No moments survive from a start with parallel spins.", "The band gap is indirect, from Γ to the zone-boundary point k = (1, 0, 0). The least direct gap lies at a point near k = (0.83, 0, 0). Here k is in the reciprocal axes of the conventional cell."]}, "run_times": {"relaxation_and_ground_state": ["The learned potential PET-MAD, first guess at the structure, which DFT may not use (12 atoms): 12 s on 4 vCPUs (AMD EPYC).", "r²SCAN+rVV10 single point, 2 runs (12 atoms): 49 s (25 k-points) and 2.0 min (24 k-points, spin-polarised) on 4 vCPUs (Intel Xeon).", "r²SCAN+rVV10 single point (12 atoms, 108 k-points): 21 s on 16 vCPUs (Intel Xeon).", "r²SCAN+rVV10 relaxation (12 atoms, 24 k-points, 6 steps): 50 s on 16 vCPUs (AMD EPYC).", "r²SCAN+rVV10 single point with band energies, 2 runs (12 atoms, 24 k-points): 12 s (bands at 33 k-points) and 17 s (bands at 65 k-points) on 16 vCPUs.", "r²SCAN+rVV10 single point with band energies (12 atoms, 24 k-points, bands at 11 k-points): 44 s on 4 vCPUs (Intel Xeon).", "r²SCAN+rVV10+SOC single point with band energies (12 atoms, 25 k-points, bands at 12 k-points): 72 s on 16 vCPUs (Intel Xeon).", "Together these used 61 vCPU-minutes."]}}